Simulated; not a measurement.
{"material": "amorphous Hf₇₁Zr₁₉Si₁₀ oxynitride with 32% N", "family": "amorphous high-κ oxides", "design": {"base": "Hf", "second": "Si", "second_percent": 10, "third": "Zr", "third_percent": 19, "fourth": null, "fourth_percent": 0, "nitrogen": 32}, "nominal_atomic_percent": {"Hf": 26.06, "N": 20.25, "O": 43.04, "Si": 3.67, "Zr": 6.97}, "method": "One cell of this glass, which learned potentials quenched from the melt and DFT then relaxed. One cell's values scatter about the glass's. Springs kept the hot anions from pairing. So fast a quench leaves more disorder than a real glass has, and the composition may really crystallise or unmix. VASP then calculated the cells in r²SCAN+rVV10 at one k-point, without spin. A cell counts as relaxed if no force is over 0.15 eV/Å. A learned potential proposes how the ions follow a strain or a field, and directions in which it slides are pinned. That can leave one cell's modulus a fifth too high. The moduli are Voigt's averages, an upper bound. Neighbours are counted within 1.32 times the cation's usual distance to its three nearest anions, and their means are over the cations. The mean bond length averages each kind of bond's median. The formation energy is from the elements' crystals and molecules, whose runs had their own cutoff and k-meshes, with no correction. The electrons' responses are plain r²SCAN's. The spectrum is of independent electrons on a finer mesh, with the empty bands raised by HSE06's shift. Tauc's line is fitted where α is 30,000 to 200,000 per cm, and no gap is given where it ends well below the cells' lowest transitions. The index is at 633 nm, from ε∞ in a finite field, with that spectrum's dispersion.", "check_against_measurements": {"summary": "Against measurements on dense films and bulk glasses of oxides and oxynitrides, this method's mean error, and its root-mean-square error in a change, were: density 1% low and 5% (45 cases); Young's modulus 18% low and 21% (29 cases); index 1% high and 3% (34 cases); dielectric constant κ 3% low and 37% (76 cases); Tauc gap 13% low and 23% (31 cases, and 1 with no value). Over amorphous materials of all sorts, they were 1% high and 2% for 50 bond lengths, and 1% high and 13% for 53 coordination numbers. No formation energy or thermal conductivity was compared.", "properties": {"density": {"bar": "met", "least_change_taken_as_resolved": "12%"}, "Young's modulus": {"bar": "missed, with an error in a change of 21% (23% among films), against a bar of 11% and 64% for predicting no change", "least_change_taken_as_resolved": "26%"}, "refractive index": {"bar": "missed, with an error in a change of 4.1% among films, against a bar of 3.5% and 19% for predicting no change", "least_change_taken_as_resolved": "7%"}, "dielectric constant κ": {"bar": "missed, with an error in a change of 37% (45% among films), against a bar of 15% and 90% for predicting no change", "least_change_taken_as_resolved": "57%"}, "Tauc gap": {"bar": "missed, with an error in a change of 23%, against a bar of 9% and 39% for predicting no change", "least_change_taken_as_resolved": "26%"}, "mean bond length": {"bar": "missed, with an error in a change of 2.7% among films, against a bar of 2% and 22% for predicting no change", "least_change_taken_as_resolved": "4%"}, "mean coordination number": {"bar": "missed, with an error in a change of 13% (15% among films), against a bar of 10% and 69% for predicting no change", "least_change_taken_as_resolved": "17%"}}}, "atoms_in_the_cell": {"Hf": 26, "N": 20, "O": 44, "Si": 4, "Zr": 7}, "density_g_per_cm3": 8.29, "youngs_modulus_gpa": 149.681, "mean_coordination": 5.73, "mean_bond_length_angstrom": 2.084, "formation_energy_ev_per_atom": -2.948, "static_dielectric_constant": 21.357, "refractive_index": 2.304, "tauc_gap_ev": 3.894, "bulk_modulus_gpa": 139.318, "shear_modulus_gpa": 56.657, "electronic_dielectric_constant": 5.05, "hse06_gap_between_levels_at_gamma_ev": 3.875, "failures": [], "structure_from_the_learned_potential": {"cubic_cell_side_angstrom": 10.876, "positions_angstrom": {"Hf": [[0.461, 3.482, 1.259], [10.1, 0.774, 2.436], [7.444, 6.762, 8.768], [4.33, 10.841, 4.651], [1.491, 6.589, 2.505], [1.768, 1.318, 6.256], [4.69, 4.849, 6.812], [0.526, 9.068, 7.525], [10.257, 3.202, 6.491], [7.686, 10.15, 7.8], [6.516, 8.08, 3.039], [0.606, 9.64, 10.817], [4.603, 1.186, 8.164], [5.123, 6.497, 0.352], [5.35, 4.803, 3.46], [3.958, 7.668, 4.984], [9.355, 7.177, 0.626], [2.532, 0.76, 1.829], [6.602, 0.781, 2.622], [9.963, 4.676, 9.357], [2.298, 3.373, 3.861], [7.98, 4.049, 1.49], [1.185, 9.178, 4.251], [4.633, 2.947, 0.798], [10.097, 1.409, 9.266], [7.699, 5.543, 5.063]], "N": [[9.857, 9.93, 4.135], [2.123, 7.079, 4.394], [6.617, 8.444, 8.01], [7.569, 5.101, 3.147], [0.581, 7.639, 0.69], [1.193, 4.664, 2.707], [8.399, 8.131, 2.24], [8.877, 3.001, 8.31], [8.639, 7.475, 4.884], [3.678, 6.808, 6.815], [2.535, 2.464, 0.551], [4.604, 0.56, 1.687], [5.182, 8.101, 1.582], [8.211, 1.206, 4.005], [4.119, 7.678, 9.889], [6.159, 5.3, 8.227], [5.676, 6.688, 4.379], [0.28, 7.292, 6.444], [1.399, 10.153, 6.087], [1.293, 3.493, 5.623]], "O": [[2.531, 10.148, 0.36], [8.55, 3.682, 5.545], [6.101, 4.15, 5.264], [4.062, 3.384, 2.74], [8.282, 0.313, 9.515], [1.182, 5.193, 9.935], [6.088, 9.903, 3.732], [5.575, 2.884, 7.282], [3.776, 0.996, 6.305], [1.545, 8.494, 9.157], [0.883, 10.293, 2.373], [6.587, 9.867, 10.787], [4.49, 9.325, 6.049], [10.653, 1.429, 5.04], [6.332, 0.522, 7.041], [8.74, 0.504, 6.504], [5.489, 2.178, 9.818], [2.714, 1.247, 4.055], [3.054, 6.421, 1.225], [6.651, 2.487, 1.556], [0.048, 4.784, 7.556], [2.703, 1.842, 8.354], [8.281, 0.13, 1.472], [3.997, 4.458, 10.329], [7.129, 6.854, 10.772], [2.939, 4.462, 7.675], [7.92, 4.331, 10.341], [3.164, 9.439, 3.764], [5.687, 4.783, 1.383], [9.853, 5.125, 0.839], [10.604, 0.629, 0.381], [0.261, 1.724, 7.586], [10.818, 7.735, 3.3], [3.588, 4.738, 4.9], [9.492, 2.71, 1.79], [5.629, 1.587, 4.303], [9.281, 8.854, 7.264], [8.562, 6.208, 7.031], [0.008, 10.438, 8.976], [9.416, 6.627, 9.481], [0.901, 2.014, 2.582], [9.273, 9.129, 10.695], [4.459, 10.259, 9.015], [0.162, 3.02, 10.067]], "Si": [[9.342, 8.352, 3.615], [9.465, 7.424, 6.376], [9.354, 0.423, 5.003], [8.115, 10.248, 0.039]], "Zr": [[2.141, 6.911, 10.318], [1.75, 5.651, 6.227], [4.611, 9.65, 0.285], [7.026, 2.121, 5.623], [6.872, 3.451, 8.87], [2.402, 3.516, 9.517], [4.58, 8.418, 8.0]]}}, "structure_relaxed_by_dft": {"cubic_cell_side_angstrom": 10.849, "positions_angstrom": {"Hf": [[0.447, 3.515, 1.224], [10.088, 0.815, 2.445], [7.449, 6.772, 8.713], [4.3, 10.819, 4.62], [1.499, 6.589, 2.489], [1.788, 1.333, 6.254], [4.677, 4.847, 6.752], [0.542, 9.029, 7.499], [10.226, 3.194, 6.471], [7.686, 10.14, 7.785], [6.535, 7.997, 3.1], [0.618, 9.609, 10.756], [4.592, 1.18, 8.152], [5.148, 6.453, 0.354], [5.319, 4.783, 3.453], [3.942, 7.669, 4.987], [9.325, 7.165, 0.616], [2.503, 0.757, 1.812], [6.593, 0.741, 2.607], [9.924, 4.661, 9.331], [2.277, 3.351, 3.822], [7.939, 4.052, 1.491], [1.167, 9.149, 4.258], [4.625, 2.933, 0.786], [10.071, 1.394, 9.233], [7.626, 5.529, 5.103]], "N": [[9.833, 9.91, 4.14], [2.111, 7.055, 4.384], [6.594, 8.455, 8.001], [7.511, 5.142, 3.142], [0.596, 7.622, 0.667], [1.198, 4.667, 2.684], [8.367, 8.15, 2.198], [8.866, 3.0, 8.285], [8.569, 7.475, 4.828], [3.602, 6.809, 6.819], [2.544, 2.448, 0.521], [4.578, 0.526, 1.728], [5.183, 8.01, 1.645], [8.194, 1.208, 3.996], [4.142, 7.648, 9.884], [6.199, 5.306, 8.114], [5.663, 6.623, 4.515], [0.268, 7.306, 6.351], [1.416, 10.132, 6.075], [1.309, 3.499, 5.621]], "O": [[2.527, 10.112, 0.369], [8.502, 3.676, 5.544], [6.064, 4.055, 5.207], [4.054, 3.351, 2.743], [8.248, 0.312, 9.516], [1.161, 5.137, 9.993], [6.07, 9.83, 3.73], [5.512, 2.898, 7.276], [3.785, 0.999, 6.286], [1.581, 8.463, 9.117], [0.871, 10.292, 2.397], [6.571, 9.849, 0.019], [4.484, 9.323, 6.047], [10.636, 1.444, 5.015], [6.332, 0.549, 7.048], [8.739, 0.528, 6.506], [5.475, 2.154, 9.805], [2.685, 1.237, 4.052], [3.062, 6.4, 1.217], [6.636, 2.462, 1.573], [0.057, 4.784, 7.542], [2.685, 1.808, 8.331], [8.312, 0.154, 1.481], [4.001, 4.45, 10.294], [7.138, 6.842, 10.731], [2.951, 4.457, 7.673], [7.873, 4.332, 10.308], [3.145, 9.393, 3.755], [5.685, 4.74, 1.375], [9.804, 5.12, 0.832], [10.618, 0.634, 0.369], [0.268, 1.736, 7.566], [10.778, 7.71, 3.275], [3.563, 4.732, 4.877], [9.463, 2.722, 1.78], [5.616, 1.542, 4.274], [9.248, 8.837, 7.225], [8.56, 6.211, 6.981], [10.828, 10.39, 8.918], [9.411, 6.62, 9.44], [0.918, 2.06, 2.553], [9.261, 9.105, 10.657], [4.445, 10.236, 9.04], [0.148, 2.998, 10.03]], "Si": [[9.313, 8.357, 3.572], [9.431, 7.436, 6.304], [9.338, 0.43, 4.997], [8.109, 10.223, 0.067]], "Zr": [[2.16, 6.863, 10.281], [1.735, 5.631, 6.202], [4.596, 9.596, 0.329], [6.996, 2.101, 5.598], [6.853, 3.442, 8.828], [2.386, 3.494, 9.478], [4.547, 8.418, 7.994]]}}, "run_times": ["melt and quench on the learned potential PET-MAD-S 1.6 (with VASP's single points, to correct its pressure), 6 runs (98 to 101 atoms): 6,538 to 8,985 s each on 4 vCPUs (AMD EPYC).", "r²SCAN+rVV10 relaxation in VASP, 6 runs (98 to 101 atoms): 463 to 1,899 s each on 16 vCPUs (AMD EPYC, Intel Xeon).", "r²SCAN response to a field in VASP, 4 runs (98 to 101 atoms): 1,101 to 2,861 s each on 16 vCPUs (AMD EPYC, Intel Xeon).", "r²SCAN+rVV10 force constants in VASP, 4 runs (98 to 101 atoms): 629 to 1,073 s each on 16 vCPUs (AMD EPYC, Intel Xeon).", "r²SCAN+rVV10 elastic constants in VASP, 6 runs (98 to 101 atoms): 884 to 1,282 s each on 16 vCPUs (AMD EPYC, Intel Xeon).", "HSE06 levels in VASP, 4 runs (98 to 101 atoms): 287 to 358 s each on 16 vCPUs (AMD EPYC, Intel Xeon).", "r²SCAN optical spectrum in VASP, 4 runs (98 to 101 atoms): 326 to 849 s each on 16 vCPUs (AMD EPYC)."]}